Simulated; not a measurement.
{"formula": "Rb3Ca2PaSe6", "space_group": "C2/m", "property": "effective masses", "method": {"name": "r²SCAN+rVV10 without spin–orbit coupling or phonons, as the bare bands' conductivity masses, averaged over each edge's carriers at 300 K", "program": "The DFT code and BoltzTraP2 26.3.1"}, "notes": ["A carrier's mass is the harmonic mean over directions.", "The distance to the next band is the least at one k-point, among the states within 0.1 eV of the edge.", "A density-of-states mass gives the effective density of states at 300 K, and can lie under the conductivity mass where a band isn't parabolic.", "Values are capped at 50 mₑ. A heavier mass is only rough, and the interpolation's noise can make it far too light.", "In reality an actinide's 5f bands are much changed by spin–orbit coupling and by correlation, which are left out, so the figures for any edge that is made of them are only a rough guide.", "Coordinates of k are in the reciprocal axes of the conventional cell.", "The remaining notes are on the crystal's structure and ground state.", "Few compounds of Pa have been made, so a missing competing phase is likelier than usual.", "The gap in r²SCAN+rVV10 is typically 20 to 30% too narrow, by our tests.", "With spin–orbit coupling a gap in r²SCAN+rVV10 is usually too narrow, so it needn't be nearer the real one than the gap without."], "caution": "Some of these results are doubtful; see the notes after them.", "values": {"electron_mass_mₑ": "over 50", "electron_masses_by_direction_mₑ": {"at 2° from the normal to the ab plane": "over 50", "across that direction": "over 50"}, "electron_density_of_states_mass_mₑ": 24, "effective_density_of_conduction_states_at_300_K_per_cm3": 2.9e+21, "conduction_bottom_at": "zone-boundary point k = (0, 1, 0.5)", "distance_to_the_next_conduction_band_eV": 0.16, "hole_mass_mₑ": 3.8, "hole_masses_by_direction_mₑ": {"at 8° from a": 2.8, "along b": 3.2, "at 8° from the normal to the ab plane": 7.7}, "hole_density_of_states_mass_mₑ": 7.1, "effective_density_of_valence_states_at_300_K_per_cm3": 4.7e+20, "valence_top_at": "zone-boundary point k = (0, 1, 0.5)", "distance_to_the_next_valence_band_eV": 0.0}, "structure": {"cell": {"a": 7.386, "b": 12.78, "c": 8.236, "beta": 107.31}, "sites": [["Rb", "2a", 0, 0, 0], ["Rb", "4g", 0, 0.3268, 0], ["Ca", "4h", 0, 0.166, 0.5], ["Pa", "2d", 0, 0.5, 0.5], ["Se", "4i", 0.2529, 0, 0.7002], ["Se", "8j", 0.2233, 0.3425, 0.6975]], "relaxed_in": "r²SCAN+rVV10", "starting_structure": "a calculated one from the Alexandria database"}, "ground_state": {"method": "r²SCAN+rVV10", "program": "dft", "energy_above_hull_meV_per_atom": 0, "magnetic_order": "none"}, "notes_on_the_results": {"notes": ["Electrons, whose edge lies at the zone-boundary point k = (0, 1, 0.5): 390 mₑ at 2° from the normal to the ab plane and 110 across that direction, with a harmonic mean of 150. Their density-of-states mass, with all bands and valleys, is 23.6 mₑ. At the edge's own wavevector, the next band lies 0.27 eV higher. Among the states within 0.1 eV of the edge, that vertical distance falls to about 0.16 eV."], "on_the_method": {"known_error": "We have no test on bands as narrow as its electrons' and holes', whose masses depend strongly on the functional, and whose real carriers often hop as small polarons."}}, "run_times": {"this_property": ["r²SCAN+rVV10 single point with band energies, 5 runs (12 atoms, 3×3×3 k-mesh): from 10 s (bands at 55 k-points) to 23 s (bands at 320 k-points) on 16 vCPUs, summing to 79 s.", "r²SCAN+rVV10 single point with band energies, 2 runs (12 atoms, 3×3×3 k-mesh): 21 s (bands at 1 k-point) and 32 s (bands at 18 k-points) on 4 vCPUs (Intel Xeon).", "BoltzTraP2, band interpolation and Boltzmann transport (12 atoms, 11 bands, 548 irreducible k-points): 40 s on 4 vCPUs (AMD EPYC).", "Together these used 27 vCPU-minutes."]}}